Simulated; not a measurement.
{"formula": "Ca5Bi3F", "space_group": "I4/mcm", "property": "point defect", "of": {"defect": "Dy on Ca's site", "site": ["Ca", "4c", 0, 0, 0]}, "method": {"name": "HSE06 supercell at one k-point, with the atoms held where r²SCAN+rVV10 left them after a search in PBEsol, and corrected for its size, with the 4f electrons of Dy held in the core, as many as Dy³⁺ has", "program": "VASP 6.6.1, with our DFT code for the band gap and the permittivities, and pydefect 0.10.1 for the correction", "known_error": "This sort of defect wasn't checked systematically, but donors' levels deeper than 0.1 eV were 0.3 eV from measured ones on average, and anion vacancies' 0.5 eV; any level at which the 4f shell of Dy gains or loses an electron is missing, and so is any charge that needs one."}, "notes": ["Charges from +1 to −1 were calculated, in a supercell of 72 atoms whose images lie 12.2 Å apart. There, at one mean-value k-point, away from Γ, VASP relaxed eleven defect structures with PBEsol, and then, with r²SCAN+rVV10, the best at each charge that the defect held. A relaxation stops, often at its first step in the second functional, once it is predicted to gain under 4 meV more in the first or 8 meV in the second, and that gain is counted. One that runs out of steps may have up to 50 meV left. The size correction (after Kumagai and Oba) uses a static permittivity of 18 to 25 by axis, from our DFT code's perturbation theory with r²SCAN. That functional gives this crystal a direct gap of only 0.48 eV, so the permittivity is a rough one, from a coarse k-mesh that avoids the points of high symmetry. Of two sites it is on the one that is lowest at a charge of +1, by 0.27 eV in PBEsol. Its other charges were started only there, and on another site its levels may differ.", "Only the nearest neighbours are listed, so longer bonds may be left out.", "A shallow level's depth isn't the hybrid's own, since the model takes its mass and permittivity from the study in r²SCAN.", "The remaining notes are on the crystal's structure and ground state.", "Without spin–orbit coupling, the gap in r²SCAN+rVV10 of a compound of Pb, Bi or Po can be far wider than the real one, as it is in PbTe and Bi₂Te₃.", "With spin–orbit coupling a gap in r²SCAN+rVV10 is usually too narrow, so it needn't be nearer the real one than the gap without."], "caution": "Some of these results are doubtful; see the notes after them.", "values": {"host_band_gap_eV": 0.42, "stable_charges": [1, 0], "transition_levels": [{"charges": "+1/0", "above_valence_band_eV": 0.42, "below_conduction_band_eV": 0.0, "kind": "shallow donor"}]}, "structure": {"cell": {"a": 8.601, "c": 13.937}, "sites": [["Ca", "4c", 0, 0, 0], ["Ca", "16l", 0.1466, 0.6466, 0.1421], ["Bi", "4a", 0, 0, 0.25], ["Bi", "8h", 0.3429, 0.8429, 0], ["F", "4b", 0, 0.5, 0.25]], "relaxed_in": "r²SCAN+rVV10", "starting_structure": "a guess, made by putting other elements into another crystal's structure, and relaxing or resizing it with learned potentials"}, "ground_state": {"method": "r²SCAN+rVV10", "program": "our DFT code", "energy_above_hull_meV_per_atom": 0, "magnetic_order": "none"}, "notes_on_the_results": {"notes": ["VASP then ran HSE06 on two of the defect's structures and on the perfect cell, with the atoms held. Those are the states that were stable in r²SCAN or might become so, and the hybrid hasn't tested any other charge. The valence-band top is the perfect cell's highest level, moved by r²SCAN's step from its k-point to the true top, and the gap of 0.4 eV is HSE06's by our DFT code. Spin–orbit coupling is left out, and may narrow that gap by up to about 1 eV.", "As the Fermi level rises through the gap, the defect's charge goes from +1 to 0. (+1/0) is shallow: no deeper state of its electron was found, and a hydrogen-like model with a calculated band mass of 0.18 free-electron masses binds it by under 0.01 eV. No negative state was found to be stable in the gap.", "Counting from the valence-band top, the study from r²SCAN+rVV10's energies, in the same gap, has (+1/0) shallow, under 0.01 eV from the conduction-band bottom by a hydrogen-like model.", "At a charge of +1, it has 6 Bi at 3.20 to 3.41 Å and 8 Ca at 3.88 Å, where Ca had 6 Bi at 3.24 to 3.48 Å and 8 Ca at 3.84 Å.", "The 4f electrons of Dy are held in the core, so any band edge, level or trapping that they would bring is left out. At a charge of −1 the extra electrons spread widely from each of the search's usual starting structures that settled in PBEsol, whose conduction band lies too low. So four distorted starting structures were relaxed again at a k-point where that band lies 0.44 eV higher. None gave a settled structure with those electrons localised in the gap. A DX centre isn't ruled out."]}, "run_times": {"this_property": ["Our DFT code, r²SCAN single point, 2 runs (18 atoms): 12 s (16 k-points) and 19 s (75 k-points) on 4 vCPUs (AMD EPYC).", "Our DFT code, r²SCAN single point with band energies (18 atoms, 75 k-points, bands at 49 k-points): 19 s on 16 vCPUs (AMD EPYC).", "Our DFT code, r²SCAN single point with band energies (18 atoms, 75 k-points, bands at 3 k-points): 18 s on 4 vCPUs (AMD EPYC).", "Our DFT code, HSE06 single point with band energies (18 atoms, 32 k-points, bands at 1 k-point): 2.6 min on 16 vCPUs (AMD EPYC).", "Our DFT code, r²SCAN single point with band energies (18 atoms, 75 k-points, bands at 4 k-points): 16 s on 4 vCPUs (AMD EPYC).", "Our DFT code, r²SCAN DFPT permittivity and Born charges with their ground state (18 atoms, 16 k-points): 2.9 min on 16 vCPUs (AMD EPYC).", "Our DFT code, r²SCAN DFPT Γ-point phonons with their ground state (18 atoms, 16 k-points): 18 min on 16 vCPUs (AMD EPYC).", "pydefect, finite-size charge corrections, 11 runs: 2 to 3 s each on 4 vCPUs (AMD EPYC), summing to 24 s.", "Its runs, timed or not, include those on the perfect crystal, and the semilocal search for the defect's structures."]}}